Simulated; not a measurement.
{"formula": "CuAu8Zn2", "space_group": "C2/m", "property": "Mössbauer parameters", "of": {"nucleus": "197Au"}, "method": {"name": "r²SCAN", "program": "dft", "known_error": "Those of linear gold(I) were 11 to 38% too small, and those of square-planar gold(III) up to 1.9 mm/s off, most of all where the measured one is near zero."}, "notes": ["Spin–orbit coupling is left out, which can move the gradients at and beside Au. In our tests it moved some heavy elements' by next to nothing, and Bi's in Bi₂Se₃ by over half.", "Where the asymmetry is near 1, the signs and Vzz's axis say little."], "caution": "Some of these results are doubtful; see the notes after them.", "values": {"sites": {"Au1": {"isomer_shift_mm_per_s": null, "quadrupole_splitting_mm_per_s": 0.89, "Vzz_1e21_V_per_m2": 8.31, "asymmetry": 0.19, "Vzz_axis": "at 56° to its shortest bond (to Zn)"}, "Au2": {"isomer_shift_mm_per_s": null, "quadrupole_splitting_mm_per_s": 0.34, "Vzz_1e21_V_per_m2": 3.03, "asymmetry": 0.51, "Vzz_axis": "towards a neighbouring Au"}, "Au3": {"isomer_shift_mm_per_s": null, "quadrupole_splitting_mm_per_s": 1.19, "Vzz_1e21_V_per_m2": 10.2, "asymmetry": 0.81, "Vzz_axis": "at 43° to its shortest bond (to Zn)"}, "Au4": {"isomer_shift_mm_per_s": null, "quadrupole_splitting_mm_per_s": 0.5, "Vzz_1e21_V_per_m2": 4.56, "asymmetry": 0.38, "Vzz_axis": "at 31° to its shortest bond (to Zn)"}}}, "structure": {"cell": {"a": 14.237, "b": 4.14, "c": 6.477, "beta": 109.08}, "sites": [["Cu", "2a", 0, 0, 0], ["Au", "4i", 0.1005, 0, 0.4517], ["Au", "4i", 0.1763, 0, 0.9231], ["Au", "4i", 0.3538, 0, 0.7966], ["Au", "4i", 0.4577, 0, 0.266], ["Zn", "4i", 0.2808, 0, 0.3517]], "relaxed_in": "r²SCAN", "starting_structure": "a calculated one from the Alexandria database"}, "ground_state": {"method": "r²SCAN", "program": "dft", "energy_above_hull_meV_per_atom": 21, "magnetic_order": "none"}, "notes_on_the_results": {"notes": ["The parameters are for atoms at rest. Velocities are for the γ ray of 77.3 keV. The splitting has the sign of eQVzz, for the ground level's tabulated quadrupole moment Q of +547 mb (Stone, IAEA, INDC(NDS)-0833, 2021). A site's number counts its element's sites in the structure's order.", "At Au1 the isomer shift comes out as +0.54 mm/s.", "At Au2 the isomer shift comes out as +0.37 mm/s.", "At Au2, a coarser mesh of k-points changes the quadrupole splitting by 0.04 mm/s.", "At Au3 the isomer shift comes out as +0.58 mm/s.", "At Au4 the isomer shift comes out as +0.10 mm/s.", "At Au4, a coarser mesh of k-points changes the quadrupole splitting by 0.03 mm/s.", "By Löwdin's projections in the DFT code, Au1's d orbitals hold 9.78 electrons, and dxy + dx²−y² − (dxz + dyz)/2 − dz² is −0.01, with z along the axis of Vzz; Au3's d orbitals hold 9.78 electrons, and dxy + dx²−y² − (dxz + dyz)/2 − dz² is −0.01, with z along the axis of Vzz; Au4's d orbitals hold 9.78 electrons, and dxy + dx²−y² − (dxz + dyz)/2 − dz² is −0.01, with z along the axis of Vzz. These counts move charge from anions to cations, so they compare only between sites with like neighbours, and to about 0.03 electron. A positive imbalance makes Vzz more positive, but uneven p orbitals, which aren't counted, often outweigh it.", "The isomer shift is against a source in Pt, from the density at the nucleus by a straight line that is fitted to the measured shifts of 12 sites. It misses those by nearly a fifth of their range, so the shift isn't given as a value."]}, "run_times": {"this_property": ["r²SCAN single point with electric field gradients (11 atoms, 1,125 k-points): 33 s on 16 vCPUs (Intel Xeon).", "r²SCAN single point with electric field gradients on a coarser k-mesh as a check (11 atoms, 512 k-points): 53 s on 4 vCPUs (Intel Xeon).", "r²SCAN single point (11 atoms, 512 k-points): 36 s on 16 vCPUs (AMD EPYC).", "Together these used 22 vCPU-minutes."]}}